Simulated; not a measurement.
{"formula": "Ba3V2O7", "space_group": "I4/mmm", "property": "magnetic ground state among collinear orders", "method": {"name": "r²SCAN+U (U = 1 eV on V)", "program": "dft", "known_error": "On oxides and halides with a U in our tests, it told rightly whether a magnet has a net moment or is an antiferromagnet in 158 of 184, missed measured ordered moments by 0.3 μB on average, and gave an order to 10 of 11 that really have none. Its competing phases and elements may have used one too. Put on one zero, their energies agreed within 0.13 meV per atom in nine of ten, but about one magnetic run in fifty ended in another state."}, "notes": ["The moments are spins alone, and a site's is that within a sphere whose radius is about 0.4 of its atom's shortest bond.", "A label such as O1 counts that element's sites, in the structure's order.", "A U can give moments to a compound with one d electron that really has none, as it does the metal SrVO₃, and VO₂, whose ions really pair."], "caution": "Some of these results are doubtful; see the notes after them.", "values": {"magnetic_order": "antiferromagnetic", "kind_of_order_is_decided_in_this_method": true, "net_moment_μB_per_formula_unit": 0.0, "site_moments_μB": {"V": [0.76, -0.76], "O1": [0.05, -0.05], "O2": [0.05, -0.05]}, "list_of_orders": [{"order": "the ground state's order (spins opposed in none of the V–V pairs at 3.92 Å, all at 4.04 Å and half at 7.05 Å)", "energy_meV_per_magnetic_atom": -51}, {"order": "spins opposed in all of the V–V pairs at 3.92 Å, all at 4.04 Å and half at 7.05 Å", "energy_meV_per_magnetic_atom": -51}, {"order": "spins opposed in none of the V–V pairs at 3.92 Å, half at 4.04 Å and half at 7.05 Å", "energy_meV_per_magnetic_atom": -29}, {"order": "spins opposed in all of the V–V pairs at 3.92 Å, half at 4.04 Å and half at 7.05 Å", "energy_meV_per_magnetic_atom": -28}, {"order": "parallel spins", "energy_meV_per_magnetic_atom": 0}]}, "structure": {"cell": {"a": 4.03, "c": 20.74}, "sites": [["Ba", "2a", 0, 0, 0], ["Ba", "4e", 0, 0, 0.1796], ["V", "4e", 0, 0, 0.4054], ["O", "2b", 0, 0, 0.5], ["O", "4e", 0, 0, 0.3169], ["O", "8g", 0, 0.5, 0.0938]], "relaxed_in": "r²SCAN+U (U = 1 eV on V)", "starting_structure": "a calculated one from the Open Quantum Materials Database"}, "ground_state": {"method": "r²SCAN+U", "program": "dft", "energy_above_hull_meV_per_atom": 52}, "notes_on_the_results": {"notes": ["By their coarse meshes of k-points, the list's energies can be several meV off.", "The lowest calculated mixture of competing phases rests on the fitted energy of V, with which that metal's compounds are usually off by 0.1 eV for each of its atoms, and seldom by over 0.3. Alloys and other metal-rich compounds of V are left out in r²SCAN+U, and one of them might lower the mixture.", "Spins are parallel out to 3.92 Å, and opposed in all of the V–V pairs at 4.03 Å and in all at 5.63 Å. The spins form alternating (110) layers, 2.8 Å apart. The pairs that O bridges at over 140° are V–O–V at 3.92 Å (180°), all parallel; and V–O–V at 4.03 Å (179°), all opposed.", "This is the lowest state found from nine collinear starts. The list's distances and energies, per V, are from rougher runs with fewer k-points, on the structure relaxed from parallel spins. With the two compared states relaxed and with the full k-points, this state lies 51 meV per V below parallel spins. The list leaves out further states, from +0.4 up. In the list, the state at 0 is a metal.", "The electrons with a U may settle in several states, and this is the lowest that a search found in this cell."]}}